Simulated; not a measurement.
{"formula": "Na4NpO5", "space_group": "I4/m", "property": "phonon spectrum", "method": {"name": "harmonic phonons by finite displacements in r²SCAN", "program": "The DFT code for the forces and phonopy 4.13 for the interpolation, with our own scripts for the force constants and sums", "known_error": "In our tests of r²SCAN on magnetic insulators, mostly with a U, the highest optical frequency at Γ, without any longitudinal shift, was typically 1% from the measured one and at worst 35% (17 crystals), and the entropy, which lacks the spins' part, up to 22% too low (4)."}, "notes": ["The force constants are from frozen waves at 6 distinct wavevectors, on a superlattice that is at least 9 Å across.", "In its magnetic state the force constants repeat in a cell 2 times the primitive one, in which modes are counted.", "The LO–TO splitting is from Born charges and ε∞ found by perturbation theory with PBEsol+U, on the crystal as relaxed in PBEsol+U, with a U of 4 eV on Np, so the longitudinal modes and the highest frequency are less sure than the rest.", "The modes are counted in a larger cell than the crystal's primitive one, and each wave holds several of the crystal's own. So Γ, the zone's boundary and a wave that doubles the cell are here the larger cell's, and no frequency counts as the crystal's value at one of those.", "On a superlattice under 10 Å across the displacements may be off by 5% or more, since it has few of the long waves on which they rest.", "The sums over the modes are given whether or not the crystal survives to each temperature, and leave out anharmonicity, thermal expansion and the spins' part.", "An instability between the calculated wavevectors could be missed, as could a weak one to a uniform strain.", "The Debye temperature is that of a Debye spectrum with the same mean frequency, and can lie far from the usual one, which rests on the sound waves.", "Wavevectors q are in the reciprocal axes of the conventional cell.", "The vibrations are calculated without spin–orbit coupling, which can shift them with such heavy atoms.", "We haven't tested the vibrations of any compound of Np, Pu, Am or Cm against measurement.", "The remaining notes are on the crystal's structure and ground state.", "A partly filled 5f shell has several states in r²SCAN, and a calculation can end in one that is up to 0.1 eV per atom above the lowest, with another gap and another ranking of the magnetic orders.", "The ground state's moments on neptunium are the spins alone, without the orbital moments that spin–orbit coupling brings. The real moments on neptunium, and their order, may be quite different, or they may vanish.", "r²SCAN puts the filled 5f levels of neptunium too high and the empty ones too low, so the real gap may be much wider than r²SCAN's, as it was by 1.5 to 2 eV in our tests of three dioxides.", "With spin–orbit coupling a gap in r²SCAN is usually too narrow, so it needn't be nearer the real one than the gap without.", "r²SCAN can choose the wrong magnetic order, or give one to a crystal that really has none."], "caution": "The crystal's structure or ground state is in some doubt; see the notes after the results.", "values": {"has_imaginary_modes": false, "highest_frequency_cm-1": 681, "dispersion_in_the_larger_cell_cm-1": {"(ζ, 0, 0)": {"ζ = 0": [0, 0, 0, 91, 97, 97, 111, 119, 143, 149, 152, 152, 155, 165, 181, 181, 187, 194, 215, 221, 221, 222, 222, 224, 226, 238, 245, 259, 260, 270, 283, 289, 307, 314, 326, 327, 334, 334, 338, 338, 344, 344, 352, 353, 355, 359, 365, 366, 366, 374, 379, 380, 447, 550, 553, 590, 590, 665, 678, 679], "ζ = 1/4*": [33, 34, 41, 83, 84, 90, 115, 116, 142, 146, 153, 157, 159, 167, 173, 186, 187, 199, 208, 210, 219, 220, 225, 238, 239, 240, 242, 258, 259, 270, 279, 286, 308, 313, 329, 330, 334, 335, 339, 339, 342, 343, 350, 352, 354, 355, 363, 368, 373, 376, 377, 382, 448, 511, 557, 585, 625, 665, 678, 679], "ζ = 1/2": [62, 62, 62, 62, 71, 71, 115, 115, 141, 141, 156, 156, 167, 167, 174, 174, 198, 198, 210, 210, 212, 212, 231, 231, 252, 252, 252, 252, 258, 258, 281, 281, 310, 310, 333, 333, 334, 334, 340, 340, 341, 341, 349, 349, 354, 354, 370, 370, 371, 371, 384, 384, 465, 465, 572, 572, 655, 655, 678, 678]}, "(ζ, ζ, 0)": {"ζ = 0": [0, 0, 0, 91, 97, 97, 111, 119, 143, 149, 152, 152, 155, 165, 181, 181, 187, 194, 215, 221, 221, 222, 222, 224, 226, 238, 245, 259, 260, 270, 283, 289, 307, 314, 326, 327, 334, 334, 338, 338, 344, 344, 352, 353, 355, 359, 365, 366, 366, 374, 379, 380, 447, 550, 553, 590, 590, 665, 678, 679], "ζ = 1/4*": [33, 45, 64, 70, 79, 92, 112, 114, 140, 142, 157, 161, 162, 168, 170, 179, 187, 201, 205, 210, 214, 227, 227, 240, 241, 242, 251, 256, 256, 269, 279, 284, 308, 312, 326, 331, 335, 337, 338, 339, 342, 346, 349, 351, 353, 354, 365, 365, 370, 374, 386, 387, 454, 493, 551, 573, 643, 666, 678, 681], "ζ = 1/2": [50, 50, 69, 69, 91, 91, 104, 104, 142, 142, 162, 162, 162, 162, 168, 168, 191, 191, 206, 206, 230, 230, 234, 234, 248, 248, 250, 250, 273, 273, 279, 279, 310, 310, 326, 326, 336, 336, 339, 339, 343, 343, 348, 348, 353, 353, 369, 369, 370, 370, 391, 391, 468, 468, 543, 543, 670, 670, 674, 674]}, "(0, 0, ζ)": {"ζ = 0": [0, 0, 0, 91, 97, 97, 111, 119, 119, 143, 152, 152, 155, 165, 181, 181, 187, 195, 215, 221, 221, 222, 222, 224, 226, 238, 245, 259, 259, 260, 283, 289, 314, 326, 326, 334, 334, 338, 338, 344, 344, 352, 353, 353, 355, 359, 365, 366, 366, 379, 380, 447, 548, 550, 550, 553, 590, 590, 665, 679], "ζ = 1/4*": [54, 54, 98, 98, 98, 107, 122, 122, 126, 143, 143, 143, 153, 159, 196, 196, 199, 214, 217, 226, 226, 229, 232, 233, 233, 238, 251, 254, 255, 255, 286, 288, 295, 295, 295, 295, 335, 341, 343, 344, 344, 347, 347, 347, 371, 375, 375, 381, 381, 390, 398, 452, 520, 531, 553, 553, 581, 581, 671, 679], "ζ = 1/2": [93, 93, 93, 93, 130, 130, 130, 130, 133, 133, 143, 143, 151, 151, 218, 218, 219, 219, 219, 219, 235, 235, 236, 236, 249, 249, 254, 254, 254, 254, 265, 265, 265, 265, 287, 287, 329, 329, 335, 335, 347, 347, 347, 347, 387, 387, 387, 387, 387, 387, 460, 460, 486, 486, 564, 564, 564, 564, 679, 679]}}, "density_of_states": {"bin_width_cm-1": 40, "percent_of_modes": [0, 4, 7, 10, 7, 11, 15, 6, 15, 10, 2, 3, 1, 1, 3, 2, 4, 0]}, "mean_frequency_cm-1": 292, "mean_frequency_by_element_cm-1": {"Na": 213, "Np": 161, "O": 382}, "debye_temperature_of_the_mean_frequency_K": 561, "widest_gap_cm-1": 0, "zero_point_energy_meV_per_atom": 54.4, "vibrational_free_energy_meV_per_atom": {"50 K": 54, "100 K": 52, "200 K": 42, "298 K": 23, "600 K": -74, "1000 K": -259}, "vibrational_entropy_J_per_K_mol_atoms": {"50 K": 1.4, "100 K": 5.4, "200 K": 14.7, "298 K": 22.3, "600 K": 38.0, "1000 K": 50.4}, "isochoric_heat_capacity_J_per_K_mol_atoms": {"50 K": 3.1, "100 K": 9.2, "200 K": 17.4, "298 K": 20.8, "600 K": 23.7, "1000 K": 24.5}, "isochoric_specific_heat_at_298_K_J_per_g_K": 0.507, "mean_on_site_force_constant_N_per_m": {"Na": 69, "Np": 671, "O": 156}, "rms_displacement_along_one_axis_at_298_K_Å": {"Na": 0.11, "Np": 0.066, "O": 0.088}, "rms_displacement_along_one_axis_at_0_K_Å": {"Na": 0.063, "Np": 0.027, "O": 0.058}, "rms_displacement_by_axis_at_298_K_Å": {"Na": {"c": 0.091, "perpendicular to c": 0.118}, "Np": {"c": 0.058, "perpendicular to c": 0.07}, "O": {"c": 0.085, "perpendicular to c": 0.09}}}, "measured": ["Measured: heat capacity 219 J/(mol K) (polycrystal, 298.15 K, relaxation calorimetry).", "Measured: heat capacity 219 J/(mol K), or 21.9 J/(K·mol of atoms) (polycrystal, 298.15 K, relaxation calorimetry).", "Measured: standard entropy 247.5 J/(mol K), or 24.75 J/(K·mol of atoms) (polycrystal, 298.15 K, integration of low-temperature relaxation calorimetry).", "Measured: standard entropy 247.5 J/(mol K) (polycrystal, 298.15 K, integration of low-temperature relaxation calorimetry)."], "structure": {"cell": {"a": 7.466, "c": 4.615}, "sites": [["Na", "8h", 0.1973, 0.4025, 0], ["Np", "2a", 0, 0, 0], ["O", "2b", 0, 0, 0.5], ["O", "8h", 0.0783, 0.7436, 0]], "relaxed_in": "r²SCAN", "starting_structure": "a measured one from the Crystallography Open Database"}, "ground_state": {"method": "r²SCAN", "program": "dft", "energy_above_hull_meV_per_atom": 0, "magnetic_order": "antiferromagnetic"}, "notes_on_the_results": {"notes": ["At Γ the optical modes are at 91, 97 (×2), 111, 119 (×2), 143, 152 (×2), 155, 165, 181 (×2), 187, 194, 215, 221 (×2), 222 (×2), 224, 226, 238, 245, 259 (×2), 260, 283, 289, 307, 314, 326 (×2), 334 (×2), 338 (×2), 344 (×2), 352, 353 (×2), 355, 359, 365, 366 (×2), 379, 380, 447, 550 (×2), 553, 590 (×2), 665 and 679 cm⁻¹. That is without the field of a longitudinal wave, which raises no mode above the highest.", "On the zone's boundary, where a wave doubles the cell, the lowest mode at each point is 50 cm⁻¹ at q = (1/2, 1/2, 0), 62 cm⁻¹ at q = (1/2, 0, 0), 78 cm⁻¹ at q = (1/2, 0, 1/2), 87 cm⁻¹ at q = (1/2, 1/2, 1/2) and 93 cm⁻¹ at q = (0, 0, 1/2). The softest has 68% of its kinetic energy on Np, 19% on O and 13% on Na, and moves the atoms mostly perpendicular to c.", "The spectrum has no gap wider than 6 cm⁻¹.", "The forces are those of its calculated antiferromagnetic order at 0 K.", "The dispersion's lines are in the reciprocal axes of the conventional cell, and run from Γ up to the wave that doubles the cell in which modes are counted, so each point also has the modes that are folded onto it. A point with * is interpolated, which is least sure for the lowest branches, and can make a real mode imaginary. At ζ = 0 the longitudinal modes have their shift for that direction. On a superlattice under 10 Å across, a low mode with * can be off by half or more, as one was in our test of HfVGe.", "The remaining notes are on the crystal's structure and ground state.", "The ground state's band edges weren't searched for again with spin–orbit coupling, so its gap with that may be too wide."]}, "run_times": {"this_property": ["r²SCAN single point, 72 runs (spin-polarised): from 34 s (40 atoms, 4×4×4 k-mesh) to 7.1 min (80 atoms, 32 k-points) on 16 vCPUs (AMD EPYC), summing to 5.1 h.", "PBEsol+U single point, 2 runs (40 atoms, 3×3×3 k-mesh, spin-polarised): 26 to 34 s each on 4 vCPUs (AMD EPYC).", "PBEsol+U single point (40 atoms, 72 k-points, spin-polarised): 21 s on 16 vCPUs (AMD EPYC).", "PBEsol+U search for the lowest filling of the orbitals (40 atoms, 4 k-points, spin-polarised, light settings): 18 s on 4 vCPUs (AMD EPYC).", "PBEsol+U relaxation (40 atoms, 3×3×3 k-mesh, spin-polarised, 5 steps): 51 s on 16 vCPUs (AMD EPYC).", "PBEsol+U single point with band energies, 2 runs (40 atoms, 72 k-points, spin-polarised): 22 s (bands at 8 k-points) and 38 s (bands at 28 k-points) on 16 vCPUs (AMD EPYC).", "PBEsol+U DFPT permittivity and Born charges with their ground state (40 atoms, 3×3×3 k-mesh, spin-polarised): 7.0 min on 16 vCPUs (AMD EPYC).", "phonopy, phonon spectrum and thermal properties from given force constants (20 atoms): 4 s on 4 vCPUs (AMD EPYC).", "phonopy, phonon density of states from given force constants (20 atoms): 3 s on 4 vCPUs (AMD EPYC).", "phonopy, phonon dispersion from given force constants (20 atoms): 2 s on 4 vCPUs (AMD EPYC).", "Together these used 85 vCPU-hours."]}}